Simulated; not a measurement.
{"formula": "Cu2ZrSe2S", "space_group": "C2/m", "property": "refractive index and optical absorption", "method": {"name": "r²SCAN by independent particles, moved to HSE06's gap, without excitons, local fields, phonons or spin–orbit coupling", "program": "dft", "known_error": "In our tests on 54 crystals with direct gaps over 1.2 eV, it missed the refractive index measured below the gap by 3% on average, while Abbe numbers were about a quarter too high, and absorption near the edge was often only half the measured."}, "notes": ["The onsets share the error of HSE06's gap. In our tests on nine compounds of Cu with an early transition metal, HSE06 was usually too wide, by 0.3 eV on average, and in two such oxides of Ag it was within 0.25.", "Coordinates of k are in the reciprocal axes of the conventional cell.", "The remaining notes are on the crystal's structure and ground state.", "r²SCAN puts Cu's and Ag's filled d levels too high, so such a compound's gap is typically 0.6 to 1.1 eV too narrow, and can close."], "caution": "Some of these results are doubtful; see the notes after them.", "structure": {"cell": {"a": 18.83, "b": 3.823, "c": 6.711, "beta": 95.68}, "sites": [["Cu", "4i", 0.0449, 0, 0.1607], ["Cu", "4i", 0.293, 0, 0.5378], ["Zr", "4i", 0.3465, 0, 0.9504], ["Se", "4i", 0.0867, 0, 0.8302], ["Se", "4i", 0.4175, 0, 0.6396], ["S", "4i", 0.2434, 0, 0.2198]], "relaxed_in": "r²SCAN", "starting_structure": "a calculated one from the Open Quantum Materials Database"}, "values": {"refractive_index_at_long_wavelengths": 3.12, "electronic_permittivity": 9.71, "refractive_index_at_589_nm": 3.82, "refractive_index_at_589_nm_by_polarisation": {"at 38° from a": 3.66, "along b": 3.8, "at 33° from c": 4.02}, "birefringence_at_long_wavelengths": 0.093, "birefringence_at_589_nm": 0.357, "abbe_number": null, "onset_of_direct_absorption_at_1_per_μm_eV": 1.44, "onset_above_band_gap_eV": 0.43, "onset_of_direct_absorption_at_10_per_μm_eV": 2.12, "direct_absorption_at_589_nm_per_μm": 9.3, "efficiency_of_an_ideal_solar_cell_0.5_μm_thick_by_direct_absorption_percent": 21.3}, "ground_state": {"method": "r²SCAN", "program": "dft", "energy_above_hull_meV_per_atom": 17, "magnetic_order": "none"}, "notes_on_the_results": {"notes": ["Every transition is moved up by 0.64 eV, which makes the least direct gap 1.10 eV, as in HSE06. The band gap in HSE06 is 1.01 eV, and without phonons nothing is absorbed between the two.", "The transition across r²SCAN's least direct gap, at the zone-boundary point k = (0, 0, 0.5), is forbidden or nearly so: its Kane energy 2|p|²/m is under 0.01 eV. The first transition at that point whose mean Kane energy is 1 eV or more lies 1.38 eV higher.", "Direct absorption that is under 1 per μm, but can still matter in a thick piece, begins at the least direct gap of 1.10 eV.", "Some polarisation reaches 1 per μm at 1.39 eV, and at 1.53 eV all of them do, a spread of 0.15 eV. The first polarisation lies along b and the last at 31° from c, 90° apart.", "Up to 8 eV, the mean ε₂, smoothed by 0.1 eV, has peaks of 11 at 3.0 eV and 8.0 at 5.8 eV.", "Light of 589 nm lies above the direct gap, so the index there is the real part of a complex one, which we haven't tested and which can change fast with the wavelength. The mean index rises by 0.3676 from 656 to 486 nm, for an Abbe number of 7.7, which doesn't count, since the crystal absorbs at or near those wavelengths.", "Sunlight (AM1.5G) offers 47.5 mA/cm² above the band gap of 1.01 eV, of which a film 500 nm thick on a mirror, with no reflection at its front, absorbs 32.4 by direct transitions. With only the radiative loss of a perfect absorber with that gap, a film's efficiency would be 21.3%. That is as uncertain as the absorption near the edge.", "The shift exceeds the gap that it corrects, so the strength of the absorption near the edge is uncertain.", "The remaining notes are on the crystal's structure and ground state.", "The crystal lies 17 meV per atom above another structure of this formula, one from OQMD in space group C2/m too but with its atoms arranged differently."]}, "run_times": {"this_property": ["HSE06 single point with band energies (12 atoms, 80 k-points, bands at 6 k-points): 39 s on 16 vCPUs (AMD EPYC).", "r²SCAN single point with independent-particle optics (12 atoms, 144 k-points, 72-point k-mesh for the optics, 145 bands, k·p interpolation between the k-points): 86 s on 4 vCPUs (AMD EPYC).", "r²SCAN single point with independent-particle optics (12 atoms, 144 k-points, 1 k-point for the optics, 25 empty bands): 53 s on 4 vCPUs (AMD EPYC).", "Together these used 20 vCPU-minutes."]}}